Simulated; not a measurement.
{"formula": "YCuTe2", "space_group": "P3m1", "property": "point defect", "of": {"defect": "interstitial Te"}, "method": {"name": "HSE06 supercell at one k-point, with the atoms held where r²SCAN+rVV10 left them after a search in PBEsol, and corrected for its size", "program": "VASP 6.6.1, with our DFT code for the band gap and the permittivities, and pydefect 0.10.1 for the correction"}, "notes": ["Charges from 0 to −2 were calculated, in a supercell of 48 atoms whose images lie 11.0 Å apart. There, at one mean-value k-point, away from Γ, VASP relaxed nine defect structures with PBEsol, and then, with r²SCAN+rVV10, the best at each charge that the defect held. A relaxation stops, often at its first step in the second functional, once it is predicted to gain under 4 meV more in the first or 8 meV in the second, and that gain is counted. One that runs out of steps may have up to 50 meV left. The size correction (after Kumagai and Oba) uses a static permittivity of 13.5 to 18.2 by axis.", "Only its likeliest places were calculated, so a lower one may have been missed. Only the nearest neighbours are listed, so longer bonds may be left out.", "The remaining notes are on the crystal's structure and ground state.", "r²SCAN+rVV10 puts Cu's and Ag's filled d levels too high, so such a compound's gap is typically 0.6 to 1.1 eV too narrow, and can close.", "With spin–orbit coupling a gap in r²SCAN+rVV10 is usually too narrow, so it needn't be nearer the real one than the gap without."], "caution": "The crystal's structure or ground state is in some doubt; see the notes after the results.", "structure": {"cell": {"a": 4.323, "c": 6.856}, "sites": [["Y", "1a", 0, 0, 0], ["Cu", "1b", "1/3", "2/3", 0.3732], ["Te", "1b", "1/3", "2/3", 0.7523], ["Te", "1c", "2/3", "1/3", 0.2771]], "relaxed_in": "r²SCAN+rVV10", "starting_structure": "a calculated one from the Open Quantum Materials Database"}, "values": {"host_band_gap_eV": 1.13, "stable_charges": [0], "further_charges_may_be_stable": true, "transition_levels": []}, "ground_state": {"method": "r²SCAN+rVV10", "program": "our DFT code", "energy_above_hull_meV_per_atom": 29, "magnetic_order": "none"}, "notes_on_the_results": {"notes": ["VASP then ran HSE06 on three of the defect's structures and on the perfect cell, with the atoms held. Those are the states that were stable in r²SCAN or might become so, and the hybrid hasn't tested any other charge. The valence-band top is the perfect cell's highest level, moved by r²SCAN's step from its k-point to the true top, and the gap of 1.1 eV is HSE06's by our DFT code. These values leave out spin–orbit coupling, which narrows the ground state's gap by 0.23 eV.", "The defect is neutral at every Fermi level, with no level found in the gap. No positive state was found to be stable in the gap. No negative state was found to be stable in the gap (though the crossing (0/−2) lies only 0.14 eV inside the conduction band).", "Counting from the valence-band top, the study from r²SCAN+rVV10's energies, in the same gap, has no level in the gap.", "At a charge of 0, it has 2 Te at 2.73 to 3.23 Å, 2 Y at 2.89 to 3.07 Å and 1 Cu at 3.05 Å, and one Te atom has moved 1.4 Å away from it.", "No run was made at a positive charge, since the search stops where PBEsol shows no level of the defect's own for more holes, so such a state isn't ruled out.", "The remaining notes are on the crystal's structure and ground state.", "Another structure of this formula, one from the Materials Project in space group P2/m, lies 7 meV per atom below the crystal."], "on_the_method": {"known_error": "This sort of defect wasn't checked systematically, but donors' levels deeper than 0.1 eV were 0.3 eV from measured ones on average, and anion vacancies' 0.5 eV."}}, "run_times": {"this_property": ["Our DFT code, r²SCAN single point, 2 runs (4 atoms): 6 s (108 k-points) and 9 s (450 k-points) on 4 vCPUs (AMD EPYC).", "Our DFT code, r²SCAN single point with band energies, 3 runs (4 atoms, 243 k-points): from 10 s (bands at 12 k-points) to 15 s (bands at 142 k-points) on 4 vCPUs (AMD EPYC), summing to 36 s.", "Our DFT code, HSE06 single point with band energies (4 atoms, 196 k-points, bands at 3 k-points): 43 s on 16 vCPUs (AMD EPYC).", "Our DFT code, HSE06 single point (4 atoms, 196 k-points): 27 s on 16 vCPUs (AMD EPYC).", "Our DFT code, r²SCAN single point with band energies (4 atoms, 240 k-points, bands at 4 k-points): 5 s on 4 vCPUs (AMD EPYC).", "Our DFT code, r²SCAN DFPT Γ-point phonons, permittivity and Born charges with their ground state (4 atoms, 196 k-points, 700-point k-mesh for the density and further k-points of its own for the field's response): 81 s on 4 vCPUs (AMD EPYC).", "pydefect, finite-size charge corrections, 8 runs: 2 s each on 4 vCPUs (Intel Xeon), summing to 16 s.", "Its runs, timed or not, include those on the perfect crystal, and the semilocal search for the defect's structures."]}}